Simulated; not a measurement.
{"formula": "La3Pd4Ag2", "space_group": "C2/m", "property": "Bader charges", "method": {"name": "r²SCAN, with Bader's analysis of the density", "program": "our DFT code", "known_error": "In our tests on over 100 crystals, our DFT code's and VASP's mean charges of an element differed by 0.01 e in the median, and by about 0.3 e at most, in perchlorates, where our DFT code's match a calculation with all the electrons."}, "notes": ["Sites are numbered by element in the order of the structure's list, and are given only where an element's atoms differ by 0.05 e or more.", "A Bader charge is not an oxidation state: in a salt it's usually smaller, and in an alloy it also counts how the atoms share the space.", "Our own script averages the atoms' charges, and gives any maximum of the density on a bond between two like atoms of a non-metal or metalloid to those atoms.", "Electrons between the atoms, as in an electride, count as an atom's unless the density has a maximum there."], "values": {"mean_charges_e": {"La": 1.54, "Pd": -0.94, "Ag": -0.43}, "charges_of_unlike_sites_e": {"La1": 1.59, "La2": 1.52, "Pd1": -0.88, "Pd2": -1.0}, "mean_basin_volumes_Å3": {"La": 22.2, "Pd": 23.8, "Ag": 22.4}}, "structure": {"cell": {"a": 11.788, "b": 4.344, "c": 8.97, "beta": 115.9}, "sites": [["La", "2a", 0, 0, 0], ["La", "4i", 0.3627, 0, 0.3037], ["Pd", "4i", 0.0653, 0, 0.4065], ["Pd", "4i", 0.2926, 0, 0.9422], ["Ag", "4i", 0.3278, 0, 0.6591]], "relaxed_in": "r²SCAN", "starting_structure": "a calculated one from the Alexandria database"}, "ground_state": {"method": "r²SCAN", "program": "our DFT code", "energy_above_hull_meV_per_atom": 53, "magnetic_order": "none"}, "run_times": {"this_property": ["Our DFT code, r²SCAN single point with Bader charges (9 atoms, 480 k-points): 18 s on 16 vCPUs (AMD EPYC)."]}}